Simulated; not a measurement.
{"material": "amorphous Al₀.₉Si₀.₁O₁.₃₃N₀.₁₅ on 4H-SiC", "family": "amorphous insulators on GaN and silicon carbide", "design": {"channel": "4H-SiC", "host": "Al", "guest": "Si", "share": 0.1, "nitrogen": 0.1}, "what": "one periodic stack of amorphous Al₀.₉Si₀.₁O₁.₃₃N₀.₁₅ and 4H-SiC(0001), with two interfaces", "formula": "Al42C120H24N8O73Si125", "method": "Quenched from the melt with the learned potential PET-MAD, and partly relaxed in r²SCAN with the channel's inner planes held. The barriers use this stack's line-up, HSE06 edges for the channel, and dielectric-dependent PBE0 edges for the vibrating glass. The channel is two mirrored halves, whose backs are capped with hydrogen and face each other across a gap.", "check_against_measurements": {"summary": "Barriers for holes were compared with 18 photoemission values from three groups, mostly of simple oxides on GaN. A change of insulator within one group's values was 0.63 eV off, against 1.03 eV for predicting no change, but among the metal oxides alone it was hardly better than predicting no change. Barriers for electrons failed the same check (1.6 eV off, no better than no change), and oxynitrides, the interface's own dipole and the other properties are unchecked.", "properties": {"barrier for holes": {"bar": "missed, with an error in a change of 0.63 eV, where 0.5 was allowed and predicting no change gives 1.03", "least_change_taken_as_resolved": "0.65 eV"}}, "failed": {"barrier for electrons": "an error in a change of 1.63 eV, against a bar of 0.50 and 1.60 for predicting no change"}}, "caveats": ["The hybrid's gaps of these glasses can miss those of real films by about 2 eV either way. Silica's is 9.9 eV against a measured 8.9 (Afanas'ev and Stesmans, 2000), and MgO's barriers on GaN are 2.3 eV for holes and 0.1 for electrons, against a measured 1.2 and 2.8 (Supardan and colleagues, 2019)."], "caution": "Some of these results are doubtful; see the notes after them.", "against_photoemission": "This very pair wasn't compared. In the check's Al₂O₃ on 4H-SiC, the insulator's conduction edge over the channel's valence edge is 0.82 eV below one group's measured value, and the barrier for holes is 0.71 eV above one group's measured value. Nitrogen moves the valence edge, and this design may miss by another amount.", "quench_ps": 13.8, "barriers_ev": {"electrons": 0.975, "holes": 2.472}, "r2scan_gap_at_one_k_point_ev": 2.072, "largest_force_left_ev_angstrom": 0.142, "structure_from_learned_potential": {"lattice_angstrom": [[9.228, 5.328, 0.0], [-9.228, 5.328, 0.0], [0.0, 0.0, 44.66]], "sites_fractional": [["Si", 0.9932, 0.4966, 0.6128], ["Si", 0.1686, 0.8389, 0.6141], ["Si", 0.0002, 0.002, 0.6122], ["Si", 0.1614, 0.3353, 0.6128], ["Si", 0.3334, 0.6706, 0.614], ["Si", 0.3291, 0.1715, 0.6129], ["Si", 0.5008, 0.5026, 0.614], ["Si", 0.6664, 0.8339, 0.6132], ["Si", 0.4971, 0.004, 0.6143], ["Si", 0.6645, 0.3368, 0.615], ["Si", 0.8331, 0.6694, 0.6157], ["Si", 0.8287, 0.1625, 0.6125], ["C", 0.1637, 0.6678, 0.6006], ["C", 0.3315, 0.0042, 0.5995], ["C", 0.164, 0.1695, 0.5988], ["C", 0.3322, 0.5012, 0.6004], ["C", 0.5005, 0.8374, 0.5999], ["C", 0.4985, 0.3347, 0.5999], ["C", 0.6663, 0.6677, 0.5998], ["C", 0.8322, 0.9992, 0.5988], ["C", 0.6654, 0.1699, 0.6005], ["C", 0.8296, 0.502, 0.5999], ["C", 0.9998, 0.8345, 0.6001], ["C", 0.9955, 0.3319, 0.5987], ["Si", 0.166, 0.6671, 0.5577], ["Si", 0.3329, 0.0006, 0.5573], ["Si", 0.1663, 0.1671, 0.5567], ["Si", 0.3334, 0.5003, 0.5576], ["Si", 0.5002, 0.8341, 0.5575], ["Si", 0.5001, 0.3336, 0.5574], ["Si", 0.6667, 0.6666, 0.5575], ["Si", 0.833, 0.9996, 0.5568], ["Si", 0.6664, 0.1676, 0.5576], ["Si", 0.8323, 0.5004, 0.5576], ["Si", 0.9997, 0.8329, 0.5575], ["Si", 0.9991, 0.333, 0.5568], ["C", 0.1667, 0.5, 0.5433], ["C", 0.3333, 0.8333, 0.5433], ["C", 0.1667, 1.0, 0.5433], ["C", 0.3333, 0.3333, 0.5433], ["C", 0.5, 0.6667, 0.5433], ["C", 0.5, 0.1667, 0.5433], ["C", 0.6667, 0.5, 0.5433], ["C", 0.8333, 0.8333, 0.5433], ["C", 0.6667, 1.0, 0.5433], ["C", 0.8333, 0.3333, 0.5433], ["C", 0.0, 0.6667, 0.5433], ["C", 0.0, 0.1667, 0.5433], ["Si", 0.1667, 0.5, 0.5009], ["Si", 0.3333, 0.8333, 0.5009], ["Si", 0.1667, 1.0, 0.5009], ["Si", 0.3333, 0.3333, 0.5009], ["Si", 0.5, 0.6667, 0.5009], ["Si", 0.5, 0.1667, 0.5009], ["Si", 0.6667, 0.5, 0.5009], ["Si", 0.8333, 0.8333, 0.5009], ["Si", 0.6667, 1.0, 0.5009], ["Si", 0.8333, 0.3333, 0.5009], ["Si", 0.0, 0.6667, 0.5009], ["Si", 0.0, 0.1667, 0.5009], ["C", 0.1667, 0.6667, 0.4867], ["C", 0.3333, 0.0, 0.4867], ["C", 0.1667, 0.1667, 0.4867], ["C", 0.3333, 0.5, 0.4867], ["C", 0.5, 0.8333, 0.4867], ["C", 0.5, 0.3333, 0.4867], ["C", 0.6667, 0.6667, 0.4867], ["C", 0.8333, 0.0, 0.4867], ["C", 0.6667, 0.1667, 0.4867], ["C", 0.8333, 0.5, 0.4867], ["C", 0.0, 0.8333, 0.4867], ["C", 0.0, 0.3333, 0.4867], ["Si", 0.1667, 0.6667, 0.4445], ["Si", 0.3333, 0.0, 0.4445], ["Si", 0.1667, 0.1667, 0.4445], ["Si", 0.3333, 0.5, 0.4445], ["Si", 0.5, 0.8333, 0.4445], ["Si", 0.5, 0.3333, 0.4445], ["Si", 0.6667, 0.6667, 0.4445], ["Si", 0.8333, 0.0, 0.4445], ["Si", 0.6667, 0.1667, 0.4445], ["Si", 0.8333, 0.5, 0.4445], ["Si", 0.0, 0.8333, 0.4445], ["Si", 0.0, 0.3333, 0.4445], ["C", 1.0, 0.5, 0.4305], ["C", 0.1667, 0.8333, 0.4305], ["C", 0.0, 0.0, 0.4305], ["C", 0.1667, 0.3333, 0.4305], ["C", 0.3333, 0.6667, 0.4305], ["C", 0.3333, 0.1667, 0.4305], ["C", 0.5, 0.5, 0.4305], ["C", 0.6667, 0.8333, 0.4305], ["C", 0.5, 1.0, 0.4305], ["C", 0.6667, 0.3333, 0.4305], ["C", 0.8333, 0.6667, 0.4305], ["C", 0.8333, 0.1667, 0.4305], ["Si", 1.0, 0.5, 0.3881], ["Si", 0.1667, 0.8333, 0.3881], ["Si", 0.0, 0.0, 0.3881], ["Si", 0.1667, 0.3333, 0.3881], ["Si", 0.3333, 0.6667, 0.3881], ["Si", 0.3333, 0.1667, 0.3881], ["Si", 0.5, 0.5, 0.3881], ["Si", 0.6667, 0.8333, 0.3881], ["Si", 0.5, 1.0, 0.3881], ["Si", 0.6667, 0.3333, 0.3881], ["Si", 0.8333, 0.6667, 0.3881], ["Si", 0.8333, 0.1667, 0.3881], ["C", 0.1667, 0.6667, 0.374], ["C", 0.3333, 0.0, 0.374], ["C", 0.1667, 0.1667, 0.374], ["C", 0.3333, 0.5, 0.374], ["C", 0.5, 0.8333, 0.374], ["C", 0.5, 0.3333, 0.374], ["C", 0.6667, 0.6667, 0.374], ["C", 0.8333, 0.0, 0.374], ["C", 0.6667, 0.1667, 0.374], ["C", 0.8333, 0.5, 0.374], ["C", 0.0, 0.8333, 0.374], ["C", 0.0, 0.3333, 0.374], ["H", 0.1667, 0.6667, 0.35], ["H", 0.3333, 0.0, 0.35], ["H", 0.1667, 0.1667, 0.35], ["H", 0.3333, 0.5, 0.35], ["H", 0.5, 0.8333, 0.35], ["H", 0.5, 0.3333, 0.35], ["H", 0.6667, 0.6667, 0.35], ["H", 0.8333, 0.0, 0.35], ["H", 0.6667, 0.1667, 0.35], ["H", 0.8333, 0.5, 0.35], ["H", 0.0, 0.8333, 0.35], ["H", 0.0, 0.3333, 0.35], ["Si", 0.0021, 0.501, 0.0011], ["Si", 0.1751, 0.8332, 0.9995], ["Si", 0.0026, 0.9959, 0.9976], ["Si", 0.1687, 0.3383, 0.0008], ["Si", 0.3378, 0.6713, 0.0024], ["Si", 0.3358, 0.1716, 0.999], ["Si", 0.5027, 0.5024, 0.0014], ["Si", 0.6648, 0.8316, 0.0009], ["Si", 0.5069, 0.0035, 0.0016], ["Si", 0.6678, 0.33, 0.9998], ["Si", 0.8317, 0.666, 0.9992], ["Si", 0.8352, 0.168, 0.9995], ["C", 0.1697, 0.6678, 0.0153], ["C", 0.3372, 0.0044, 0.013], ["C", 0.1662, 0.1677, 0.0127], ["C", 0.336, 0.5021, 0.0149], ["C", 0.5023, 0.8357, 0.0155], ["C", 0.5022, 0.3353, 0.014], ["C", 0.6681, 0.6673, 0.0146], ["C", 0.8357, 0.9987, 0.0125], ["C", 0.6704, 0.1676, 0.0156], ["C", 0.8335, 0.5007, 0.0132], ["C", 0.0036, 0.8308, 0.0127], ["C", 0.0018, 0.3336, 0.0143], ["Si", 0.1669, 0.6671, 0.0569], ["Si", 0.3339, 0.0011, 0.056], ["Si", 0.166, 0.1666, 0.0558], ["Si", 0.3336, 0.5, 0.057], ["Si", 0.5006, 0.834, 0.0572], ["Si", 0.5003, 0.3334, 0.0563], ["Si", 0.6671, 0.6667, 0.0568], ["Si", 0.834, 0.9999, 0.0556], ["Si", 0.6674, 0.1669, 0.0569], ["Si", 0.8332, 0.5002, 0.056], ["Si", 0.0006, 0.8326, 0.0557], ["Si", 0.0001, 0.333, 0.0565], ["C", 0.1667, 0.5, 0.0704], ["C", 0.3333, 0.8333, 0.0704], ["C", 0.1667, 1.0, 0.0704], ["C", 0.3333, 0.3333, 0.0704], ["C", 0.5, 0.6667, 0.0704], ["C", 0.5, 0.1667, 0.0704], ["C", 0.6667, 0.5, 0.0704], ["C", 0.8333, 0.8333, 0.0704], ["C", 0.6667, 1.0, 0.0704], ["C", 0.8333, 0.3333, 0.0704], ["C", 0.0, 0.6667, 0.0704], ["C", 0.0, 0.1667, 0.0704], ["Si", 0.1667, 0.5, 0.1128], ["Si", 0.3333, 0.8333, 0.1128], ["Si", 0.1667, 1.0, 0.1128], ["Si", 0.3333, 0.3333, 0.1128], ["Si", 0.5, 0.6667, 0.1128], ["Si", 0.5, 0.1667, 0.1128], ["Si", 0.6667, 0.5, 0.1128], ["Si", 0.8333, 0.8333, 0.1128], ["Si", 0.6667, 1.0, 0.1128], ["Si", 0.8333, 0.3333, 0.1128], ["Si", 0.0, 0.6667, 0.1128], ["Si", 0.0, 0.1667, 0.1128], ["C", 0.1667, 0.6667, 0.1269], ["C", 0.3333, 0.0, 0.1269], ["C", 0.1667, 0.1667, 0.1269], ["C", 0.3333, 0.5, 0.1269], ["C", 0.5, 0.8333, 0.1269], ["C", 0.5, 0.3333, 0.1269], ["C", 0.6667, 0.6667, 0.1269], ["C", 0.8333, 0.0, 0.1269], ["C", 0.6667, 0.1667, 0.1269], ["C", 0.8333, 0.5, 0.1269], ["C", 0.0, 0.8333, 0.1269], ["C", 0.0, 0.3333, 0.1269], ["Si", 0.1667, 0.6667, 0.1691], ["Si", 0.3333, 0.0, 0.1691], ["Si", 0.1667, 0.1667, 0.1691], ["Si", 0.3333, 0.5, 0.1691], ["Si", 0.5, 0.8333, 0.1691], ["Si", 0.5, 0.3333, 0.1691], ["Si", 0.6667, 0.6667, 0.1691], ["Si", 0.8333, 0.0, 0.1691], ["Si", 0.6667, 0.1667, 0.1691], ["Si", 0.8333, 0.5, 0.1691], ["Si", 0.0, 0.8333, 0.1691], ["Si", 0.0, 0.3333, 0.1691], ["C", 1.0, 0.5, 0.1831], ["C", 0.1667, 0.8333, 0.1831], ["C", 0.0, 0.0, 0.1831], ["C", 0.1667, 0.3333, 0.1831], ["C", 0.3333, 0.6667, 0.1831], ["C", 0.3333, 0.1667, 0.1831], ["C", 0.5, 0.5, 0.1831], ["C", 0.6667, 0.8333, 0.1831], ["C", 0.5, 1.0, 0.1831], ["C", 0.6667, 0.3333, 0.1831], ["C", 0.8333, 0.6667, 0.1831], ["C", 0.8333, 0.1667, 0.1831], ["Si", 1.0, 0.5, 0.2255], ["Si", 0.1667, 0.8333, 0.2255], ["Si", 0.0, 0.0, 0.2255], ["Si", 0.1667, 0.3333, 0.2255], ["Si", 0.3333, 0.6667, 0.2255], ["Si", 0.3333, 0.1667, 0.2255], ["Si", 0.5, 0.5, 0.2255], ["Si", 0.6667, 0.8333, 0.2255], ["Si", 0.5, 1.0, 0.2255], ["Si", 0.6667, 0.3333, 0.2255], ["Si", 0.8333, 0.6667, 0.2255], ["Si", 0.8333, 0.1667, 0.2255], ["C", 0.1667, 0.6667, 0.2396], ["C", 0.3333, 0.0, 0.2396], ["C", 0.1667, 0.1667, 0.2396], ["C", 0.3333, 0.5, 0.2396], ["C", 0.5, 0.8333, 0.2396], ["C", 0.5, 0.3333, 0.2396], ["C", 0.6667, 0.6667, 0.2396], ["C", 0.8333, 0.0, 0.2396], ["C", 0.6667, 0.1667, 0.2396], ["C", 0.8333, 0.5, 0.2396], ["C", 0.0, 0.8333, 0.2396], ["C", 0.0, 0.3333, 0.2396], ["H", 0.1667, 0.6667, 0.2636], ["H", 0.3333, 0.0, 0.2636], ["H", 0.1667, 0.1667, 0.2636], ["H", 0.3333, 0.5, 0.2636], ["H", 0.5, 0.8333, 0.2636], ["H", 0.5, 0.3333, 0.2636], ["H", 0.6667, 0.6667, 0.2636], ["H", 0.8333, 0.0, 0.2636], ["H", 0.6667, 0.1667, 0.2636], ["H", 0.8333, 0.5, 0.2636], ["H", 0.0, 0.8333, 0.2636], ["H", 0.0, 0.3333, 0.2636], ["O", 0.4864, 0.3682, 0.7492], ["O", 0.7872, 0.8477, 0.6982], ["O", 0.5431, 0.1625, 0.7565], ["O", 0.3379, 0.6791, 0.6494], ["Al", 0.2558, 0.0807, 0.7909], ["O", 0.8487, 0.4822, 0.9126], ["N", 0.2398, 0.5702, 0.8097], ["O", 0.327, 0.7638, 0.8572], ["Al", 0.0187, 0.114, 0.7808], ["O", 0.3191, 0.1916, 0.65], ["N", 0.1818, 0.6222, 0.9134], ["O", 0.2574, 0.0422, 0.7523], ["O", 0.6327, 0.804, 0.9644], ["Si", 0.6881, 0.3932, 0.9004], ["Al", 0.4531, 0.4623, 0.8852], ["Al", 0.6574, 0.9606, 0.825], ["Al", 0.6021, 0.0359, 0.7684], ["Al", 0.8495, 0.9951, 0.6715], ["Al", 0.7603, 0.8674, 0.7376], ["Al", 0.0209, 0.7936, 0.8061], ["Al", 0.331, 0.4806, 0.7127], ["O", 0.9619, 0.1266, 0.9063], ["Al", 0.3793, 0.3973, 0.7758], ["O", 0.8945, 0.3721, 0.698], ["Al", 0.9662, 0.3001, 0.6709], ["O", 0.3455, 0.8513, 0.701], ["O", 0.9833, 0.6423, 0.6979], ["O", 0.9565, 0.9891, 0.7501], ["Si", 0.7233, 0.7504, 0.8468], ["N", 0.5102, 0.9476, 0.8023], ["Al", 0.164, 0.4789, 0.7754], ["O", 0.1955, 0.8352, 0.8197], ["O", 0.4274, 0.3158, 0.8605], ["Al", 0.0428, 0.5286, 0.7127], ["O", 0.1952, 0.3725, 0.9626], ["Al", 0.357, 0.9844, 0.6774], ["O", 0.788, 0.8089, 0.9193], ["O", 0.9579, 0.5963, 0.8033], ["O", 0.5285, 0.9997, 0.9649], ["Al", 0.1586, 0.1872, 0.673], ["O", 0.2066, 0.5394, 0.7019], ["O", 0.6704, 0.9584, 0.7451], ["Al", 0.6635, 0.5274, 0.7368], ["O", 0.0162, 0.7712, 0.7633], ["O", 0.3354, 0.1954, 0.9628], ["Al", 0.0094, 0.6123, 0.8966], ["O", 0.3861, 0.8847, 0.9166], ["N", 0.7901, 0.4782, 0.7519], ["O", 0.8745, 0.7825, 0.8303], ["O", 0.3717, 0.1215, 0.8208], ["O", 0.7562, 0.2069, 0.783], ["O", 0.7009, 0.3999, 0.8637], ["O", 0.438, 0.1636, 0.6962], ["Al", 0.399, 0.9387, 0.834], ["Al", 0.6771, 0.1662, 0.9456], ["O", 0.8107, 0.6736, 0.9622], ["Al", 0.0769, 0.9285, 0.7379], ["O", 0.4824, 0.6423, 0.6979], ["O", 0.803, 0.9024, 0.8663], ["O", 0.4908, 0.6909, 0.9158], ["Al", 0.3412, 0.3453, 0.9471], ["Al", 0.1761, 0.5279, 0.9482], ["O", 0.8273, 0.1731, 0.9635], ["N", 0.8398, 0.6709, 0.6546], ["O", 0.6835, 0.3976, 0.8101], ["O", 0.5866, 0.4679, 0.9118], ["Al", 0.5268, 0.0381, 0.8913], ["Al", 0.8945, 0.2345, 0.8068], ["O", 0.0726, 0.9831, 0.803], ["O", 0.6172, 0.2166, 0.9099], ["Al", 0.4065, 0.6005, 0.8266], ["O", 0.6459, 0.4965, 0.697], ["Al", 0.638, 0.6616, 0.9396], ["O", 0.4856, 0.0137, 0.6499], ["Al", 0.169, 0.6617, 0.8327], ["Al", 0.6864, 0.3185, 0.7748], ["O", 0.0334, 0.292, 0.7792], ["Al", 0.3619, 0.7107, 0.687], ["Al", 0.3486, 0.6756, 0.8892], ["O", 0.1058, 0.945, 0.6997], ["O", 0.3675, 0.5455, 0.8662], ["Al", 0.655, 0.6733, 0.6761], ["O", 0.01, 0.5976, 0.8573], ["O", 0.3134, 0.3221, 0.6963], ["O", 0.6313, 0.5874, 0.8592], ["O", 0.202, 0.8317, 0.9632], ["O", 0.4971, 0.5053, 0.9632], ["N", 0.1455, 0.1015, 0.8603], ["O", 0.1787, 0.8609, 0.6515], ["Al", 0.4208, 0.1811, 0.7345], ["O", 0.4659, 0.4783, 0.8101], ["O", 0.6867, 0.8374, 0.6501], ["Al", 0.8275, 0.4929, 0.6739], ["O", 0.5163, 0.5042, 0.6509], ["O", 0.0073, 0.9756, 0.9616], ["O", 0.3045, 0.4782, 0.7527], ["O", 0.3779, 0.0437, 0.8713], ["O", 0.0712, 0.5531, 0.753], ["O", 0.6609, 0.3059, 0.9642], ["Al", 0.4859, 0.3377, 0.6743], ["Al", 0.972, 0.9948, 0.8382], ["N", 0.8697, 0.0544, 0.8141], ["O", 0.341, 0.6768, 0.9651], ["Si", 0.948, 0.5928, 0.7659], ["O", 0.5886, 0.0028, 0.8581], ["O", 0.8295, 0.1445, 0.6498], ["O", 0.9081, 0.3349, 0.8366], ["O", 0.6918, 0.6898, 0.7497], ["O", 0.9921, 0.1613, 0.6912], ["O", 0.2296, 0.2279, 0.7843], ["Si", 0.2101, 0.7981, 0.9276], ["Al", 0.0175, 0.7954, 0.675], ["O", 0.137, 0.322, 0.6497], ["Al", 0.8502, 0.4563, 0.8363], ["Al", 0.7981, 0.9689, 0.9038], ["Al", 0.5095, 0.8423, 0.9416], ["O", 0.9648, 0.4619, 0.6489], ["O", 0.0222, 0.5057, 0.9654], ["Si", 0.3177, 0.1392, 0.8545], ["Al", 0.9439, 0.8235, 0.9378], ["Al", 0.1285, 0.1923, 0.8925], ["O", 0.5981, 0.7644, 0.8283], ["Al", 0.5749, 0.4256, 0.835], ["N", 0.0637, 0.7946, 0.9128], ["O", 0.2913, 0.3354, 0.909], ["O", 0.6532, 0.9974, 0.9172], ["O", 0.0067, 0.0112, 0.6497], ["O", 0.6589, 0.3509, 0.6524]]}, "structure_after_r2scan": {"lattice_angstrom": [[9.228, 5.328, 0.0], [-9.228, 5.328, 0.0], [0.0, 0.0, 44.66]], "sites_fractional": [["Si", 0.9929, 0.4942, 0.6127], ["Si", 0.1685, 0.837, 0.6138], ["Si", 0.0003, 0.0007, 0.6121], ["Si", 0.1614, 0.334, 0.6125], ["Si", 0.3333, 0.6687, 0.6139], ["Si", 0.3292, 0.1701, 0.6126], ["Si", 0.501, 0.501, 0.6139], ["Si", 0.6664, 0.8324, 0.6131], ["Si", 0.4968, 0.002, 0.6141], ["Si", 0.6641, 0.3342, 0.6146], ["Si", 0.8332, 0.6672, 0.6157], ["Si", 0.8285, 0.1605, 0.6125], ["C", 0.1634, 0.6658, 0.6006], ["C", 0.3313, 0.0028, 0.5993], ["C", 0.164, 0.1683, 0.5986], ["C", 0.3323, 0.4999, 0.6003], ["C", 0.5003, 0.8357, 0.5999], ["C", 0.4985, 0.3333, 0.5997], ["C", 0.6664, 0.6663, 0.5997], ["C", 0.8321, 0.9978, 0.5987], ["C", 0.6653, 0.1678, 0.6003], ["C", 0.8297, 0.5002, 0.5997], ["C", 0.9997, 0.8332, 0.6], ["C", 0.9954, 0.3304, 0.5985], ["Si", 0.1658, 0.6666, 0.5577], ["Si", 0.3328, 0.0004, 0.5572], ["Si", 0.1662, 0.1668, 0.5568], ["Si", 0.3334, 0.5, 0.5576], ["Si", 0.5003, 0.8338, 0.5576], ["Si", 0.5001, 0.3333, 0.5574], ["Si", 0.6668, 0.6663, 0.5575], ["Si", 0.833, 0.9994, 0.5568], ["Si", 0.6665, 0.1672, 0.5576], ["Si", 0.8322, 0.5001, 0.5575], ["Si", 0.9997, 0.8327, 0.5575], ["Si", 0.999, 0.3326, 0.5568], ["C", 0.1667, 0.5, 0.5433], ["C", 0.3333, 0.8333, 0.5433], ["C", 0.1667, 1.0, 0.5433], ["C", 0.3333, 0.3333, 0.5433], ["C", 0.5, 0.6667, 0.5433], ["C", 0.5, 0.1667, 0.5433], ["C", 0.6667, 0.5, 0.5433], ["C", 0.8333, 0.8333, 0.5433], ["C", 0.6667, 1.0, 0.5433], ["C", 0.8333, 0.3333, 0.5433], ["C", 0.0, 0.6667, 0.5433], ["C", 0.0, 0.1667, 0.5433], ["Si", 0.1667, 0.5, 0.5009], ["Si", 0.3333, 0.8333, 0.5009], ["Si", 0.1667, 1.0, 0.5009], ["Si", 0.3333, 0.3333, 0.5009], ["Si", 0.5, 0.6667, 0.5009], ["Si", 0.5, 0.1667, 0.5009], ["Si", 0.6667, 0.5, 0.5009], ["Si", 0.8333, 0.8333, 0.5009], ["Si", 0.6667, 1.0, 0.5009], ["Si", 0.8333, 0.3333, 0.5009], ["Si", 0.0, 0.6667, 0.5009], ["Si", 0.0, 0.1667, 0.5009], ["C", 0.1667, 0.6667, 0.4867], ["C", 0.3333, 0.0, 0.4867], ["C", 0.1667, 0.1667, 0.4867], ["C", 0.3333, 0.5, 0.4867], ["C", 0.5, 0.8333, 0.4867], ["C", 0.5, 0.3333, 0.4867], ["C", 0.6667, 0.6667, 0.4867], ["C", 0.8333, 0.0, 0.4867], ["C", 0.6667, 0.1667, 0.4867], ["C", 0.8333, 0.5, 0.4867], ["C", 0.0, 0.8333, 0.4867], ["C", 0.0, 0.3333, 0.4867], ["Si", 0.1667, 0.6667, 0.4445], ["Si", 0.3333, 0.0, 0.4445], ["Si", 0.1667, 0.1667, 0.4445], ["Si", 0.3333, 0.5, 0.4445], ["Si", 0.5, 0.8333, 0.4445], ["Si", 0.5, 0.3333, 0.4445], ["Si", 0.6667, 0.6667, 0.4445], ["Si", 0.8333, 0.0, 0.4445], ["Si", 0.6667, 0.1667, 0.4445], ["Si", 0.8333, 0.5, 0.4445], ["Si", 0.0, 0.8333, 0.4445], ["Si", 0.0, 0.3333, 0.4445], ["C", 1.0, 0.5, 0.4305], ["C", 0.1667, 0.8333, 0.4305], ["C", 0.0, 0.0, 0.4305], ["C", 0.1667, 0.3333, 0.4305], ["C", 0.3333, 0.6667, 0.4305], ["C", 0.3333, 0.1667, 0.4305], ["C", 0.5, 0.5, 0.4305], ["C", 0.6667, 0.8333, 0.4305], ["C", 0.5, 1.0, 0.4305], ["C", 0.6667, 0.3333, 0.4305], ["C", 0.8333, 0.6667, 0.4305], ["C", 0.8333, 0.1667, 0.4305], ["Si", 1.0, 0.5, 0.3881], ["Si", 0.1667, 0.8333, 0.3881], ["Si", 0.0, 0.0, 0.3881], ["Si", 0.1667, 0.3333, 0.3881], ["Si", 0.3333, 0.6667, 0.3881], ["Si", 0.3333, 0.1667, 0.3881], ["Si", 0.5, 0.5, 0.3881], ["Si", 0.6667, 0.8333, 0.3881], ["Si", 0.5, 1.0, 0.3881], ["Si", 0.6667, 0.3333, 0.3881], ["Si", 0.8333, 0.6667, 0.3881], ["Si", 0.8333, 0.1667, 0.3881], ["C", 0.1667, 0.6667, 0.374], ["C", 0.3333, 0.0, 0.374], ["C", 0.1667, 0.1667, 0.374], ["C", 0.3333, 0.5, 0.374], ["C", 0.5, 0.8333, 0.374], ["C", 0.5, 0.3333, 0.374], ["C", 0.6667, 0.6667, 0.374], ["C", 0.8333, 0.0, 0.374], ["C", 0.6667, 0.1667, 0.374], ["C", 0.8333, 0.5, 0.374], ["C", 0.0, 0.8333, 0.374], ["C", 0.0, 0.3333, 0.374], ["H", 0.1667, 0.6667, 0.35], ["H", 0.3333, 0.0, 0.35], ["H", 0.1667, 0.1667, 0.35], ["H", 0.3333, 0.5, 0.35], ["H", 0.5, 0.8333, 0.35], ["H", 0.5, 0.3333, 0.35], ["H", 0.6667, 0.6667, 0.35], ["H", 0.8333, 0.0, 0.35], ["H", 0.6667, 0.1667, 0.35], ["H", 0.8333, 0.5, 0.35], ["H", 0.0, 0.8333, 0.35], ["H", 0.0, 0.3333, 0.35], ["Si", 0.0018, 0.4996, 0.0009], ["Si", 0.1743, 0.8315, 0.9994], ["Si", 0.0019, 0.994, 0.9973], ["Si", 0.1683, 0.3363, 0.0007], ["Si", 0.337, 0.6697, 0.0024], ["Si", 0.3351, 0.1695, 0.999], ["Si", 0.5024, 0.5005, 0.0013], ["Si", 0.6644, 0.8304, 0.0011], ["Si", 0.5059, 0.0015, 0.0016], ["Si", 0.6671, 0.3278, 0.9994], ["Si", 0.8313, 0.6644, 0.9993], ["Si", 0.835, 0.1666, 0.9994], ["C", 0.1691, 0.6666, 0.0152], ["C", 0.3366, 0.0026, 0.013], ["C", 0.1655, 0.1658, 0.0126], ["C", 0.3358, 0.5007, 0.0148], ["C", 0.5017, 0.8341, 0.0156], ["C", 0.5021, 0.3338, 0.0139], ["C", 0.6676, 0.6659, 0.0146], ["C", 0.8355, 0.9976, 0.0124], ["C", 0.6698, 0.166, 0.0155], ["C", 0.833, 0.4989, 0.0129], ["C", 0.0033, 0.8295, 0.0127], ["C", 0.0015, 0.3322, 0.0142], ["Si", 0.1668, 0.6669, 0.0568], ["Si", 0.3338, 0.0009, 0.056], ["Si", 0.1657, 0.1662, 0.0557], ["Si", 0.3336, 0.4999, 0.0569], ["Si", 0.5003, 0.8337, 0.0572], ["Si", 0.5004, 0.3332, 0.0562], ["Si", 0.6669, 0.6663, 0.0567], ["Si", 0.8339, 0.9997, 0.0556], ["Si", 0.6673, 0.1666, 0.0568], ["Si", 0.8331, 0.4999, 0.0558], ["Si", 0.0006, 0.8322, 0.0556], ["Si", 0.0, 0.3326, 0.0564], ["C", 0.1667, 0.5, 0.0704], ["C", 0.3333, 0.8333, 0.0704], ["C", 0.1667, 1.0, 0.0704], ["C", 0.3333, 0.3333, 0.0704], ["C", 0.5, 0.6667, 0.0704], ["C", 0.5, 0.1667, 0.0704], ["C", 0.6667, 0.5, 0.0704], ["C", 0.8333, 0.8333, 0.0704], ["C", 0.6667, 1.0, 0.0704], ["C", 0.8333, 0.3333, 0.0704], ["C", 0.0, 0.6667, 0.0704], ["C", 0.0, 0.1667, 0.0704], ["Si", 0.1667, 0.5, 0.1128], ["Si", 0.3333, 0.8333, 0.1128], ["Si", 0.1667, 1.0, 0.1128], ["Si", 0.3333, 0.3333, 0.1128], ["Si", 0.5, 0.6667, 0.1128], ["Si", 0.5, 0.1667, 0.1128], ["Si", 0.6667, 0.5, 0.1128], ["Si", 0.8333, 0.8333, 0.1128], ["Si", 0.6667, 1.0, 0.1128], ["Si", 0.8333, 0.3333, 0.1128], ["Si", 0.0, 0.6667, 0.1128], ["Si", 0.0, 0.1667, 0.1128], ["C", 0.1667, 0.6667, 0.1269], ["C", 0.3333, 0.0, 0.1269], ["C", 0.1667, 0.1667, 0.1269], ["C", 0.3333, 0.5, 0.1269], ["C", 0.5, 0.8333, 0.1269], ["C", 0.5, 0.3333, 0.1269], ["C", 0.6667, 0.6667, 0.1269], ["C", 0.8333, 0.0, 0.1269], ["C", 0.6667, 0.1667, 0.1269], ["C", 0.8333, 0.5, 0.1269], ["C", 0.0, 0.8333, 0.1269], ["C", 0.0, 0.3333, 0.1269], ["Si", 0.1667, 0.6667, 0.1691], ["Si", 0.3333, 0.0, 0.1691], ["Si", 0.1667, 0.1667, 0.1691], ["Si", 0.3333, 0.5, 0.1691], ["Si", 0.5, 0.8333, 0.1691], ["Si", 0.5, 0.3333, 0.1691], ["Si", 0.6667, 0.6667, 0.1691], ["Si", 0.8333, 0.0, 0.1691], ["Si", 0.6667, 0.1667, 0.1691], ["Si", 0.8333, 0.5, 0.1691], ["Si", 0.0, 0.8333, 0.1691], ["Si", 0.0, 0.3333, 0.1691], ["C", 1.0, 0.5, 0.1831], ["C", 0.1667, 0.8333, 0.1831], ["C", 0.0, 0.0, 0.1831], ["C", 0.1667, 0.3333, 0.1831], ["C", 0.3333, 0.6667, 0.1831], ["C", 0.3333, 0.1667, 0.1831], ["C", 0.5, 0.5, 0.1831], ["C", 0.6667, 0.8333, 0.1831], ["C", 0.5, 1.0, 0.1831], ["C", 0.6667, 0.3333, 0.1831], ["C", 0.8333, 0.6667, 0.1831], ["C", 0.8333, 0.1667, 0.1831], ["Si", 1.0, 0.5, 0.2255], ["Si", 0.1667, 0.8333, 0.2255], ["Si", 0.0, 0.0, 0.2255], ["Si", 0.1667, 0.3333, 0.2255], ["Si", 0.3333, 0.6667, 0.2255], ["Si", 0.3333, 0.1667, 0.2255], ["Si", 0.5, 0.5, 0.2255], ["Si", 0.6667, 0.8333, 0.2255], ["Si", 0.5, 1.0, 0.2255], ["Si", 0.6667, 0.3333, 0.2255], ["Si", 0.8333, 0.6667, 0.2255], ["Si", 0.8333, 0.1667, 0.2255], ["C", 0.1667, 0.6667, 0.2396], ["C", 0.3333, 0.0, 0.2396], ["C", 0.1667, 0.1667, 0.2396], ["C", 0.3333, 0.5, 0.2396], ["C", 0.5, 0.8333, 0.2396], ["C", 0.5, 0.3333, 0.2396], ["C", 0.6667, 0.6667, 0.2396], ["C", 0.8333, 0.0, 0.2396], ["C", 0.6667, 0.1667, 0.2396], ["C", 0.8333, 0.5, 0.2396], ["C", 0.0, 0.8333, 0.2396], ["C", 0.0, 0.3333, 0.2396], ["H", 0.1667, 0.6667, 0.2636], ["H", 0.3333, 0.0, 0.2636], ["H", 0.1667, 0.1667, 0.2636], ["H", 0.3333, 0.5, 0.2636], ["H", 0.5, 0.8333, 0.2636], ["H", 0.5, 0.3333, 0.2636], ["H", 0.6667, 0.6667, 0.2636], ["H", 0.8333, 0.0, 0.2636], ["H", 0.6667, 0.1667, 0.2636], ["H", 0.8333, 0.5, 0.2636], ["H", 0.0, 0.8333, 0.2636], ["H", 0.0, 0.3333, 0.2636], ["O", 0.4873, 0.3548, 0.7492], ["O", 0.7876, 0.8423, 0.698], ["O", 0.5454, 0.1498, 0.7562], ["O", 0.3377, 0.6754, 0.6493], ["Al", 0.2545, 0.0742, 0.7897], ["O", 0.8482, 0.4727, 0.9123], ["N", 0.2411, 0.5584, 0.8097], ["O", 0.3247, 0.7467, 0.8574], ["Al", 0.0162, 0.1035, 0.7803], ["O", 0.3197, 0.1908, 0.6496], ["N", 0.1822, 0.6169, 0.9133], ["O", 0.2587, 0.0297, 0.7519], ["O", 0.6313, 0.8014, 0.9647], ["Si", 0.6874, 0.3821, 0.9003], ["Al", 0.4539, 0.4477, 0.885], ["Al", 0.6614, 0.9456, 0.8255], ["Al", 0.6038, 0.0248, 0.7694], ["Al", 0.8507, 0.9913, 0.6716], ["Al", 0.7603, 0.8571, 0.7374], ["Al", 0.0265, 0.7837, 0.8059], ["Al", 0.3329, 0.4767, 0.7126], ["O", 0.9595, 0.1149, 0.9042], ["Al", 0.3776, 0.3842, 0.7751], ["O", 0.8925, 0.3646, 0.6978], ["Al", 0.9659, 0.2959, 0.6706], ["O", 0.3456, 0.8457, 0.7006], ["O", 0.9831, 0.6346, 0.6977], ["O", 0.9557, 0.9763, 0.75], ["Si", 0.7252, 0.7336, 0.846], ["N", 0.5143, 0.9361, 0.8033], ["Al", 0.1642, 0.4681, 0.7751], ["O", 0.2004, 0.8253, 0.82], ["O", 0.428, 0.3015, 0.8614], ["Al", 0.0417, 0.5202, 0.7125], ["O", 0.1959, 0.37, 0.9624], ["Al", 0.3563, 0.9778, 0.6769], ["O", 0.7858, 0.8021, 0.9192], ["O", 0.9643, 0.5853, 0.8033], ["O", 0.5281, 0.996, 0.965], ["Al", 0.1599, 0.1869, 0.6723], ["O", 0.2066, 0.533, 0.7016], ["O", 0.6723, 0.9486, 0.7457], ["Al", 0.6641, 0.5159, 0.7367], ["O", 0.018, 0.7601, 0.7633], ["O", 0.3336, 0.1911, 0.9628], ["Al", 0.0087, 0.6055, 0.8967], ["O", 0.3848, 0.8834, 0.9167], ["N", 0.7912, 0.4673, 0.7519], ["O", 0.8768, 0.7682, 0.8293], ["O", 0.3768, 0.1361, 0.8183], ["O", 0.7553, 0.1958, 0.7839], ["O", 0.6995, 0.3834, 0.8636], ["O", 0.4367, 0.1564, 0.6958], ["Al", 0.4004, 0.9158, 0.8348], ["Al", 0.6752, 0.1602, 0.9458], ["O", 0.8095, 0.6713, 0.9623], ["Al", 0.0771, 0.9172, 0.7378], ["O", 0.4835, 0.6381, 0.6975], ["O", 0.8041, 0.8854, 0.8656], ["O", 0.4898, 0.6865, 0.9163], ["Al", 0.3413, 0.3412, 0.9471], ["Al", 0.1762, 0.5245, 0.9483], ["O", 0.8279, 0.1719, 0.9634], ["N", 0.8395, 0.6665, 0.6546], ["O", 0.6878, 0.3891, 0.81], ["O", 0.5851, 0.4539, 0.9113], ["Al", 0.5302, 0.027, 0.8911], ["Al", 0.8951, 0.2235, 0.8073], ["O", 0.0747, 0.9721, 0.8029], ["O", 0.6161, 0.2055, 0.9097], ["Al", 0.4072, 0.5861, 0.8264], ["O", 0.6473, 0.4878, 0.6969], ["Al", 0.6374, 0.662, 0.9404], ["O", 0.4852, 0.0106, 0.6496], ["Al", 0.166, 0.6466, 0.8325], ["Al", 0.6865, 0.3071, 0.7748], ["O", 0.0305, 0.2821, 0.7789], ["Al", 0.3618, 0.7048, 0.6868], ["Al", 0.3477, 0.6614, 0.8893], ["O", 0.1044, 0.9353, 0.6997], ["O", 0.3714, 0.5345, 0.8665], ["Al", 0.657, 0.6694, 0.6756], ["O", 0.0088, 0.5886, 0.8575], ["O", 0.3153, 0.3199, 0.6955], ["O", 0.6316, 0.5709, 0.8583], ["O", 0.202, 0.8293, 0.9632], ["O", 0.4971, 0.5023, 0.9629], ["N", 0.1476, 0.0864, 0.8604], ["O", 0.1782, 0.8569, 0.6512], ["Al", 0.4227, 0.1678, 0.7342], ["O", 0.461, 0.4601, 0.81], ["O", 0.6886, 0.8347, 0.6499], ["Al", 0.8248, 0.4862, 0.6739], ["O", 0.5191, 0.5021, 0.6508], ["O", 0.0063, 0.9722, 0.9614], ["O", 0.3061, 0.4698, 0.7524], ["O", 0.3876, 0.0317, 0.8669], ["O", 0.0723, 0.5431, 0.7527], ["O", 0.659, 0.3009, 0.964], ["Al", 0.4854, 0.3323, 0.674], ["Al", 0.9736, 0.9814, 0.8379], ["N", 0.8719, 0.0429, 0.8139], ["O", 0.3406, 0.6753, 0.965], ["Si", 0.9492, 0.5818, 0.766], ["O", 0.5947, 0.9784, 0.8599], ["O", 0.83, 0.1414, 0.6496], ["O", 0.9129, 0.3274, 0.8368], ["O", 0.6922, 0.6788, 0.7489], ["O", 0.9935, 0.1582, 0.691], ["O", 0.2226, 0.2161, 0.7817], ["Si", 0.2095, 0.7934, 0.9275], ["Al", 0.0173, 0.7876, 0.6751], ["O", 0.1361, 0.3196, 0.6494], ["Al", 0.85, 0.4449, 0.8368], ["Al", 0.7936, 0.9585, 0.9024], ["Al", 0.5067, 0.838, 0.9419], ["O", 0.9626, 0.4574, 0.6487], ["O", 0.023, 0.5037, 0.9653], ["Si", 0.3203, 0.1282, 0.8528], ["Al", 0.943, 0.8193, 0.9377], ["Al", 0.1293, 0.1774, 0.8926], ["O", 0.6003, 0.7479, 0.8274], ["Al", 0.5706, 0.4059, 0.8344], ["N", 0.062, 0.7877, 0.9127], ["O", 0.2896, 0.3242, 0.9089], ["O", 0.6531, 0.9893, 0.9178], ["O", 0.0079, 0.0107, 0.6495], ["O", 0.6575, 0.3461, 0.652]]}, "definitions": "The barrier for holes is the channel's valence edge less the insulator's, and that for electrons is the insulator's conduction edge less the channel's. By our own rule, the glass's valence edge passes over one filled level for every 20 anions, which in oxides usually puts it 0.2 to 0.7 eV under the highest, and with nitrogen can put it further. Its conduction edge passes over up to as many empty levels that are spread over fewer than ten atoms.", "notes_on_the_results": {"known_limit": "Against 12 measured cases on GaN and SiC, ten of this method's conduction edges were within about 0.8 eV, as often high as low. MgO's was about 3 eV too low, and that of an oxide of Al and Ti 1.5 eV too high. So a change in the barrier for electrons between insulators was no better than predicting none. "}, "run_times": ["r²SCAN and HSE06 on the channel's crystal (8 atoms): 8 s on 16 vCPUs (Intel Xeon).", "melt, quench and vibrations of the glass with PET-MAD, 6 runs (124 atoms): 2,139 to 3,249 s each on 4 vCPUs (AMD EPYC).", "r²SCAN relaxation of the glass in the DFT code, 6 runs (124 atoms): 115 to 525 s each on 16 vCPUs (AMD EPYC, Intel Xeon).", "levels of the glass in the DFT code, once with HSE06 and twice with dielectric-dependent PBE0, 6 runs (124 atoms): 134 to 297 s each on 16 vCPUs (AMD EPYC).", "melt and quench of the insulator on the channel with PET-MAD, 10 runs (296 atoms): 666 to 1,850 s each on 16 vCPUs (AMD EPYC, Intel Xeon).", "r²SCAN relaxation of the stack in the DFT code, 10 runs (392 atoms): 153 to 398 s each on 16 vCPUs (AMD EPYC, Intel Xeon)."]}